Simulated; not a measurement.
{"formula": "MgGeO3", "space_group": "Pmma", "property": "electric field gradients and quadrupole couplings", "method": {"name": "r²SCAN", "program": "dft", "known_error": "In our tests on 74 crystals, 83 quadrupole couplings of various elements lay typically 10% from the measured ones, and within 25% four times in five, though small ones can be far off."}, "notes": ["The gradients are for atoms at rest. Vzz is the tensor's principal value of largest size. A coupling is the size of eQVzz/h, for the isotope's tabulated quadrupole moment Q (Stone, IAEA, INDC(NDS)-0833, 2021). A site's number counts its element's sites in the structure's order.", "The remaining notes are on the crystal's structure and ground state.", "The gap in r²SCAN is typically 20 to 30% too narrow, by our tests."], "caution": "Some of these results are doubtful; see the notes after them.", "values": {"sites": {"Mg": {"Vzz_1e21_V_per_m2": 4.69, "asymmetry": 0.13, "Vzz_axis": "at 90° to its shortest bond (to O)", "isotope": "25Mg", "quadrupole_coupling_size_MHz": 22.6, "highest_NQR_line_MHz": 6.75}, "Ge": {"Vzz_1e21_V_per_m2": -7.87, "asymmetry": 0.7, "isotope": "73Ge", "quadrupole_coupling_size_MHz": 37.3, "highest_NQR_line_MHz": 5.96}, "O1": {"Vzz_1e21_V_per_m2": -10.1, "asymmetry": 0.96, "isotope": "17O", "quadrupole_coupling_size_MHz": 6.26, "highest_NQR_line_MHz": 1.67}, "O2": {"Vzz_1e21_V_per_m2": 9.79, "asymmetry": 0.36, "isotope": "17O", "quadrupole_coupling_size_MHz": 6.06, "highest_NQR_line_MHz": 1.77}}}, "structure": {"cell": {"a": 8.164, "b": 2.983, "c": 4.701}, "sites": [["Mg", "2a", 0, 0, 0], ["Ge", "2f", 0.25, 0.5, 0.4588], ["O", "2e", 0.25, 0, 0.6823], ["O", "4j", 0.0823, 0.5, 0.2365]], "relaxed_in": "r²SCAN", "starting_structure": "a calculated one from the Open Quantum Materials Database"}, "ground_state": {"method": "r²SCAN", "program": "dft", "energy_above_hull_meV_per_atom": 81, "magnetic_order": "none"}, "notes_on_the_results": {"notes": ["Among the atoms of Mg, Vzz lies along 2 different directions.", "Where the asymmetry is near 1, Vzz's sign and axis say little.", "The remaining notes are on the crystal's structure and ground state.", "The crystal lies 81 meV per atom above another structure of this formula, a measured one (COD 9000963) in space group C2/c."]}, "run_times": {"this_property": ["r²SCAN single point with electric field gradients (10 atoms, 324 k-points): 8 s on 4 vCPUs (AMD EPYC)."]}}